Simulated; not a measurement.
{"step": "CH2C(O)O* → CHC(O)O* + H*", "face": "Mo(321)", "about": "Part of a network of reactions for the thermal atomic layer deposition of Mo on itself. The slab was cut from the crystal at rev-vdW-DF2's lattice (a = 3.149 Å), and is 8.2 Å thick, with its lowest 45% of atoms held. It has narrow (110) terraces, between close-packed steps. In rev-vdW-DF2's tests of this slab with Cl, CO and an adatom, a finer k-mesh than the energies' moved an energy of adsorption by up to 0.02 eV (0.9%), a wider cell (where the site was the same) by 0.010 eV (0.5%), and more held layers by 0.007 eV (0.4%), where the percentages are of those energies' mean size.", "method": "Plane-wave PAW DFT in our DFT code. rev-vdW-DF2 made the structures and vibrations, from starts that learned potentials proposed, and r²SCAN+rVV10, optB88-vdW and RPBE are single points on those structures. optB88-vdW is close kin to rev-vdW-DF2, so their agreement shows little, and RPBE has no dispersion, so it binds large fragments too weakly. A star marks what is adsorbed. Each fragment is alone in its cell on a clean face, where a film that grows is crowded and rough. Energies are electronic, with no zero-point energy unless they say so. The slab is Mo66, with its lowest 30 atoms held, in a cell of 1.11 nm² by 25 Å, with a dipole correction. Its k-mesh is 2×2 shifted for structures and 3×3 for energies, which are extrapolated from a Gaussian smearing of 0.2 eV. Each energy had a search for lower electronic states. rev-vdW-DF2's also tested for a magnet, and the other methods have spin only where it found one. Wavenumbers are with the slab held still, so by the reduced mass the stretch of a bond to one of its atoms is too low, by up to about half where that atom is much the lighter. Reactants and products are each at their lowest found, and apart, from runs that aren't among those timed here. Atoms count as bonded within 1.22 times the sum of their covalent radii plus 0.1 Å, and hollows of different stacking aren't told apart.", "search": "The learned potential PET-MAD began 18 scans and 40 guesses with the bonds half made, and refined the lowest, which it also tried at 24 other places. Another learned potential climbed from 32 copies of the lowest tops. DFT tried 3 of the lowest paths, and a lower one may exist. Moves between sites and conformers are taken to be faster than the step. One calculator jumped between all these structures, which is the likely cause of any warning on its trajectory's energy.", "known_errors": ["Against 15 barriers of small molecules on Ru, Rh, Ir and NiAl, derived from measurements (three are those of functionals that match molecular beams, one of them RPBE), the mean absolute error was 0.41 eV (46% of the mean size) in rev-vdW-DF2, 0.50 (55%) in r²SCAN+rVV10, 0.35 (39%) in optB88-vdW and 0.16 (18%) in RPBE. On average rev-vdW-DF2 put the 7 from the gas 0.56 eV (77%) too low, the 5 splittings on the surface 0.29 eV (31%) too low and the 3 recombinations 0.28 eV (22%) too high. In rev-vdW-DF2, 29 differences between them of over 0.2 eV (0.87 on average) were 58% off, and 86% had the right sign. So rev-vdW-DF2 missed our pass mark (0.2 eV and 25%, with differences under 50% off and 85% right in sign). RPBE met it. Trends between faces are barely tested. No measured case had a halogen, a precursor or a large ligand, or was on Mo or a silicide.", "A random 162 steps were searched again on PET-MAD alone, about three times as hard and from another seed. In rev-vdW-DF2 its top was over 0.1 eV lower (about 14% of a typical barrier) in 24, and that much higher in 11. Only 10 of the lower ones were converged saddles that lead to the products, and those were at most 0.5 eV lower.", "As a test of the program alone, VASP made r²SCAN+rVV10 single points on the same structures for 1099 steps of smaller fragments without spin. Its barriers differed from our DFT code's by a mean 0.004 eV (0.6% of their mean size), and by at most 0.03."], "outcome": "The top is a saddle that was converged on DFT's forces, with a negative curvature along its mode. DFT relaxations from its two sides gave the structures before and after it. Those could stop at 0.05 eV/Å, so either may be a shelf and no true minimum.", "top_above_the_reactants_eV": {"rev-vdW-DF2": 0.58, "r²SCAN+rVV10": 0.62, "optB88-vdW": 0.61, "RPBE": 0.62, "range": "0.04 eV, 7% of their mean size (0.04 eV without RPBE)"}, "reaction_energy_eV": {"rev-vdW-DF2": -0.43, "r²SCAN+rVV10": -0.49, "optB88-vdW": -0.43, "RPBE": -0.43, "range": "0.06 eV, 13% of their mean size (0.06 eV without RPBE)", "signs": "agree"}, "rates": {"about": "By transition-state theory, at kT/h over the highest in free energy of the top and the two sides, with no tunnelling, diffusion or count of equivalent paths. Where two fragments meet, a constant is per site, and is to be multiplied by both coverages. The adsorbate's atoms vibrate harmonically on a rigid slab, with imaginary modes and those under 50 cm⁻¹ raised to that, which understates the entropy of what is loosely bound.", "°C": [200, 300, 400], "forward": {"rev-vdW-DF2_zero_point_change_to_the_top_eV": -0.15, "rev-vdW-DF2_prefactor_over_the_top_at_300_°C_per_s": "8.3e+12", "log10_rate_constant_per_s": {"rev-vdW-DF2": [8.3, 9.1, 9.8], "r²SCAN+rVV10": [7.8, 8.7, 9.4], "optB88-vdW": [7.9, 8.8, 9.5], "RPBE": [7.8, 8.8, 9.5], "range": [0.5, 0.4, 0.4], "range_without_RPBE": [0.5, 0.4, 0.4]}}, "backward": {"rev-vdW-DF2_zero_point_change_to_the_top_eV": -0.03, "rev-vdW-DF2_prefactor_over_the_top_at_300_°C_per_s": "9.4e+12", "log10_rate_constant_per_s": {"rev-vdW-DF2": [2.5, 4.4, 5.7], "r²SCAN+rVV10": [1.4, 3.4, 4.9], "optB88-vdW": [2.1, 4.0, 5.4], "RPBE": [2.1, 4.0, 5.4], "range": [1.1, 1.0, 0.8], "range_without_RPBE": [1.1, 1.0, 0.8]}}}, "in_rev-vdW-DF2": {"apart": {"CH2C(O)O*": "C to 3 Mo; H to 1 Mo; C to 2 Mo; O to 1 Mo (×2)", "CHC(O)O*": "C to 3 Mo (×2); H to 1 Mo; O to 1 Mo (×2)", "H*": "H to 2 Mo"}, "along_the_path": {"before": {"eV_against_the_top_on_the_structures_mesh": -0.59, "parting_C1–H3_Å": 1.14, "bonded": "C to 3 Mo; H to 1 Mo; C to 2 Mo; O to 1 Mo (×2)"}, "top": {"eV_against_the_top_on_the_structures_mesh": 0.0, "parting_C1–H3_Å": 1.63, "bonded": "C to 3 Mo (×2); H to 1 Mo (×2); O to 1 Mo (×2)"}, "after": {"eV_against_the_top_on_the_structures_mesh": -0.97, "parting_C1–H3_Å": 3.23, "bonded": "C to 3 Mo (×2); H to 1 Mo; H to 3 Mo; O to 1 Mo (×2)"}}, "at_the_top": {"bonds_to_the_slab_Å": {"C1–Mo(s)": [2.26, 2.28, 2.29], "H2–Mo(s)": [2.04], "H3–Mo(s)": [1.8], "C4–Mo(s)": [2.53, 2.58, 2.68], "O5–Mo(s)": [2.0], "O6–Mo(s)": [2.02]}, "own_bonds_Å": {"C1–H2": 1.15, "C1–C4": 1.47, "C4–O5": 1.34, "C4–O6": 1.32}, "bader_charge_e": -1.69, "bader_charges_e": {"C1": -0.54, "H2": 0.01, "H3": -0.15, "C4": 1.16, "O5": -1.06, "O6": -1.09}, "work_function_eV": {"clean": 4.45, "with_it": 4.76}, "d_band_centre_of_the_bonded_atoms_when_clean_eV": -0.19, "largest_move_of_a_slab_atom_Å": 0.2, "wavenumbers_cm-1": "1012i 165 213 279 304 374 415 450 578 582 628 861 889 1137 1188 1290 1602 2409", "structure_Å": "C1 0.00 0.00 0.58; H2 -0.32 0.98 1.09; H3 1.53 0.19 1.10; C4 -0.80 -1.03 1.25; O5 -2.01 -0.72 1.74; O6 -0.30 -2.20 1.63; Mo(s) -0.98 -0.63 -1.39; Mo(s) -0.06 1.87 -0.73; Mo(s) 1.90 -0.14 -0.63; Mo(s) -3.06 -1.32 0.14; Mo(s) -0.89 -3.32 0.06"}}, "run_times": ["a search for a fragment's poses with the learned potential PET-MAD (72 atoms): 442 s on 16 vCPUs (AMD EPYC).", "a search for a step's saddles with the learned potential PET-MAD (72 atoms): 348 s on 16 vCPUs (AMD EPYC).", "rev-vdW-DF2 search for a saddle and its ends in our DFT code, with the learned potential PET-MAD choosing the steps (72 atoms): 766 s on 16 vCPUs (Intel Xeon).", "rev-vdW-DF2 relaxation of a slab in our DFT code (66 atoms): 29 s on 16 vCPUs (AMD EPYC).", "rev-vdW-DF2 single point on a slab in our DFT code, with a search for lower electronic states, 3 runs (66 to 72 atoms): 16 to 763 s each on 16 vCPUs (AMD EPYC, Intel Xeon).", "r²SCAN+rVV10 single point on a slab in our DFT code, with a search for lower electronic states, 2 runs (66 to 72 atoms): 117 to 330 s each on 16 vCPUs (AMD EPYC, Intel Xeon).", "optB88-vdW single point on a slab in our DFT code, with a search for lower electronic states, 2 runs (66 to 72 atoms): 36 to 73 s each on 16 vCPUs (AMD EPYC, Intel Xeon).", "RPBE single point on a slab in our DFT code, with a search for lower electronic states, 2 runs (66 to 72 atoms): 34 to 89 s each on 16 vCPUs (AMD EPYC, Intel Xeon).", "searches for saddles and their ends with a learned potential, and not DFT (72 atoms): 17 s on one shared H100.", "rev-vdW-DF2 force constants of an adsorbate by finite differences in our DFT code (72 atoms): 510 s on 16 vCPUs (AMD EPYC)."]}